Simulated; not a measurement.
{"formula": "La8Si5ON14", "space_group": "P-1", "property": "relaxed structure and formation energy", "method": {"name": "r²SCAN", "program": "dft", "known_error": "On compounds other than oxides and halides in our tests, it missed measured formation enthalpies by 0.06 eV per atom and volumes by 1.6% on average. Its competing phases and elements may have used any of our builds. Put on one zero, their energies agreed within 0.13 meV per atom in nine of ten, but about one magnetic run in fifty ended in another state."}, "notes": ["A learned potential took the relaxation's first steps, and DFT finished it. No distortion of lower symmetry was looked for, except any that an order of spins or orbitals brings, so the crystal may be unstable against one.", "The hull is built from a list of measured and predicted phases of these elements, in the same method. Most of those were relaxed by a learned potential and then loosely by DFT, which in a few left the potential's cell as it was.", "A label such as La1 counts that element's sites, in the structure's order.", "Our list of phases has no other structure of this formula, so none was compared.", "The relaxed crystal is itself among the listed phases, one from the Materials Project.", "The gap in r²SCAN is typically 20 to 30% too narrow, by our tests."], "structure": {"cell": {"a": 5.748, "b": 11.394, "c": 13.475, "alpha": 67.71, "beta": 90, "gamma": 89.14}, "sites": [["La", "2i", 0.1822, 0.3947, 0.4152], ["La", "2i", 0.2384, 0.0819, 0.1562], ["La", "2i", 0.2439, 0.5016, 0.0962], ["La", "2i", 0.2539, 0.8863, 0.5151], ["La", "2i", 0.2596, 0.7118, 0.7993], ["La", "2i", 0.2614, 0.082, 0.6712], ["La", "2i", 0.2961, 0.8147, 0.0403], ["La", "2i", 0.302, 0.4012, 0.7219], ["Si", "2i", 0.168, 0.0937, 0.8932], ["Si", "2i", 0.1921, 0.7213, 0.2941], ["Si", "2i", 0.2329, 0.1642, 0.3489], ["Si", "2i", 0.2342, 0.3352, 0.967], ["Si", "2i", 0.3104, 0.6275, 0.4796], ["O", "2i", 0.2358, 0.3192, 0.2679], ["N", "1a", 0, 0, 0], ["N", "1h", 0.5, 0.5, 0.5], ["N", "2i", 0.0046, 0.0938, 0.312], ["N", "2i", 0.0132, 0.6992, 0.9551], ["N", "2i", 0.0346, 0.852, 0.2124], ["N", "2i", 0.0439, 0.622, 0.4104], ["N", "2i", 0.1926, 0.1538, 0.4787], ["N", "2i", 0.2186, 0.4828, 0.8645], ["N", "2i", 0.2599, 0.6454, 0.5983], ["N", "2i", 0.2794, 0.2181, 0.9162], ["N", "2i", 0.2865, 0.623, 0.2293], ["N", "2i", 0.3845, 0.0026, 0.8695], ["N", "2i", 0.412, 0.7583, 0.3701], ["N", "2i", 0.4765, 0.3239, 0.0471], ["N", "2i", 0.4879, 0.0904, 0.3371]], "relaxed_in": "r²SCAN", "before_relaxation": {"source": "a calculated one from the Materials Project", "space_group": "P-1", "cell": {"a": 5.775, "b": 11.45, "c": 13.515, "alpha": 67.81, "beta": 89.99, "gamma": 89.12}, "sites": [["La", "2i", 0.182, 0.3942, 0.4153], ["La", "2i", 0.2414, 0.0834, 0.1568], ["La", "2i", 0.245, 0.5025, 0.0954], ["La", "2i", 0.2531, 0.8868, 0.5148], ["La", "2i", 0.258, 0.7112, 0.7991], ["La", "2i", 0.2625, 0.0815, 0.6717], ["La", "2i", 0.2971, 0.8156, 0.0403], ["La", "2i", 0.3051, 0.4014, 0.722], ["Si", "2i", 0.1677, 0.0933, 0.8928], ["Si", "2i", 0.1911, 0.7218, 0.2941], ["Si", "2i", 0.2331, 0.1637, 0.3496], ["Si", "2i", 0.2348, 0.3347, 0.9671], ["Si", "2i", 0.3095, 0.6274, 0.4803], ["O", "2i", 0.2319, 0.3194, 0.2663], ["N", "1a", 0, 0, 0], ["N", "1h", 0.5, 0.5, 0.5], ["N", "2i", 0.002, 0.092, 0.3153], ["N", "2i", 0.0154, 0.6992, 0.956], ["N", "2i", 0.0368, 0.8545, 0.2125], ["N", "2i", 0.0411, 0.6223, 0.4107], ["N", "2i", 0.1986, 0.1547, 0.4797], ["N", "2i", 0.2256, 0.4835, 0.8657], ["N", "2i", 0.2592, 0.6452, 0.5998], ["N", "2i", 0.28, 0.2189, 0.9142], ["N", "2i", 0.2848, 0.6231, 0.2286], ["N", "2i", 0.3876, 0.0025, 0.8696], ["N", "2i", 0.4123, 0.7582, 0.3705], ["N", "2i", 0.477, 0.3203, 0.0489], ["N", "2i", 0.4877, 0.0899, 0.3362]]}}, "values": {"formation_energy_eV_per_atom": -1.71, "energy_above_hull_meV_per_atom": 0, "cohesive_energy_eV_per_atom": 6.16, "band_gap_eV": 2.7, "gap_is_direct": true, "least_direct_gap_eV": 2.7, "density_g_per_cm3": 5.95, "volume_Å3_per_atom": 14.58, "magnetic_order": "none", "dimensions_of_bonding": 3, "is_polar": false, "nearest_neighbours_Å": {"Si–O": 1.69, "Si–N": 1.7, "La–N": 2.43, "La–O": 2.45}, "neighbours": {"La1": "1 O at 2.46 Å, 7 N at 2.55 to 3.25 Å and 4 Si at 3.09 to 3.21 Å [1 more N at 3.59 Å]", "La2": "8 N at 2.44 to 3.02 Å and 2 Si at 3.04 and 3.08 Å", "La3": "1 O at 2.45 Å, 8 N at 2.66 to 3.21 Å, 2 Si at 3.02 and 3.22 Å and 1 La at 3.37 Å", "La4": "9 N at 2.54 to 3.20 Å and 2 Si at 3.11 and 3.17 Å", "La5": "6 N (5 at 2.43 to 2.74 and 1 at 3.08 Å) and 2 O at 3.05 and 3.09 Å", "La6": "6 N at 2.44 to 2.60 Å", "La7": "9 N (7 at 2.50 to 2.92 and 2 at 3.35 to 3.36 Å), 4 Si at 3.10 to 3.23 Å and 1 La at 3.37 Å", "La8": "7 N at 2.44 to 3.03 Å and 4 Si at 3.12 to 3.31 Å [1 more N at 3.33 Å]", "Si1": "4 N at 1.70 to 1.75 Å and 3 La (1 at 3.09, 1 at 3.10 and 1 at 3.12 Å) [SiN₄ tetrahedron, angles 103 to 112°]", "Si2": "4 N at 1.72 to 1.78 Å, 1 Si at 2.41 Å and 3 La (2 at 3.23 and 1 at 3.25 Å) [SiN₄ tetrahedron, angles 93 to 115°]", "Si3": "1 O at 1.69 Å, 3 N at 1.72 Å and 3 La (1 at 3.08, 1 at 3.09 and 1 at 3.11 Å) [SiON₃ tetrahedron]", "Si4": "4 N (3 at 1.73 and 1 at 1.74 Å) and 5 La at 3.02 to 3.22 Å [SiN₄ tetrahedron, angles 104 to 113°]", "Si5": "4 N at 1.71 to 1.81 Å, 1 Si at 2.41 Å and 4 La at 3.14 to 3.21 Å [SiN₄ tetrahedron, angles 92 to 119°]", "O": "1 Si at 1.69 Å and 4 La (2 at 2.45 to 2.46 and 2 at 3.05 to 3.09 Å)", "N1": "2 Si at 1.73 Å (180° apart) and 4 La (2 at 2.58 and 2 at 2.95 Å)", "N2": "2 Si at 1.74 Å (180° apart) and 4 La (2 at 2.68 and 2 at 3.00 Å)", "N3, N4, N7, N14 and N15": "1 Si at 1.72 to 1.74 Å and 5 La at 2.44 to 3.20 Å", "N5": "2 Si at 1.72 and 1.75 Å (144° apart) and 3 La (1 at 2.60, 1 at 2.72 and 1 at 2.92 Å)", "N6": "2 Si at 1.77 and 1.81 Å (85° apart) and 3 La (1 at 2.63, 1 at 2.67 and 1 at 2.75 Å)", "N8 and N9": "1 Si at 1.71 to 1.73 Å and 5 La (3 at 2.43 to 2.73 and 2 at 3.08 to 3.25 Å)", "N10": "2 Si at 1.70 and 1.73 Å (147° apart) and 3 La (1 at 2.50, 1 at 2.66 and 1 at 3.02 Å)", "N11": "1 Si at 1.74 Å and 4 La at 2.44 to 2.92 Å", "N12": "1 Si at 1.72 Å and 4 La (3 at 2.44 to 2.57 and 1 at 3.35 Å)", "N13": "2 Si at 1.76 and 1.78 Å (86° apart) and 3 La (1 at 2.54, 1 at 2.98 and 1 at 3.03 Å)"}, "lowest_mixture_of_other_formulas": [{"formula": "La5Si3N9", "space_group": "Cmce", "share_of_atoms": 0.838, "formation_energy_eV_per_atom": -1.586, "structure_is_from": "the Materials Project"}, {"formula": "La3Si6N11", "space_group": "P4bm", "share_of_atoms": 0.102, "formation_energy_eV_per_atom": -1.529, "structure_is_from": "the Materials Project"}, {"formula": "La2O3", "space_group": "P-3m1", "share_of_atoms": 0.059, "formation_energy_eV_per_atom": -3.683, "structure_is_from": "the Materials Project"}], "energy_above_that_mixture_meV_per_atom": -5}, "notes_on_the_results": {"notes": ["Through its 0 to 2 O and 6 to 9 N, each La shares faces with 1 to 6 La and 0 to 1 Si, edges with 3 to 8 La and 1 to 5 Si, and corners with 4 to 10 La and 0 to 6 Si. Through its 0 to 1 O and 3 to 4 N, each Si shares faces with 0 to 2 La, edges with 3 to 6 La and 0 to 1 Si, and corners with 2 to 7 La and 0 to 3 Si (Si–N–Si 144 to 180°).", "The formation energy is relative to double hcp La, diamond Si, O₂ molecules and N₂ molecules.", "No moments survive from a start with parallel spins.", "The band gap is direct, at Γ. The conduction bands are as low at a point near k = (−0.07, 0.15, 0.24), to within 0.01 eV. Here k is in the reciprocal axes of the conventional cell."]}, "run_times": {"relaxation_and_ground_state": ["The learned potential PET-MAD, first guess at the structure, which DFT may not use (56 atoms): 19 s on 4 vCPUs (AMD EPYC).", "r²SCAN single point (56 atoms, 12 k-points, spin-polarised): 4 s on one H100 GPU.", "r²SCAN single point (56 atoms, 60 k-points): 11 min on 4 vCPUs (AMD EPYC 7R43).", "r²SCAN relaxation (56 atoms, 12 k-points, 6 steps): 28 s on 16 vCPUs (AMD EPYC).", "r²SCAN single point with band energies (56 atoms, 12 k-points, bands at 86 k-points): 5 s on one H100 GPU.", "r²SCAN single point with band energies (56 atoms, 12 k-points, bands at 22 k-points): 79 s on 4 vCPUs (Intel Xeon 6975P-C).", "Together these used 59 vCPU-minutes and 9 s of an H100."]}}